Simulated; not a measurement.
{"formula": "Rb2MnO3", "space_group": "Cmcm", "property": "refractive index and optical absorption", "method": {"name": "r²SCAN+U by independent particles, moved to HSE06's gap, without excitons, local fields, phonons or spin–orbit coupling", "program": "dft", "known_error": "We have no test on magnets, and in our tests on 54 other crystals with direct gaps over 1.2 eV, it missed the refractive index measured below the gap by 3% on average."}, "notes": ["In a magnet one shift for all transitions is crude, and those within an ion's own shell, which colour many such crystals, are missing.", "The onsets share the error of HSE06's gap. In our tests on 44 magnetic insulators of 3d metals, HSE06 missed the measured gap, mostly an edge of absorption, by 0.7 eV on average, and was usually too wide.", "Coordinates of k are in the reciprocal axes of the conventional cell.", "The remaining notes are on the crystal's structure and ground state.", "In our tests on oxides, the gap in r²SCAN with a U missed measured ones by 0.5 eV on average, and was about as often too wide as too narrow.", "r²SCAN+U can choose the wrong magnetic order, or give one to a crystal that really has none."], "caution": "Some of these results are doubtful; see the notes after them.", "structure": {"cell": {"a": 10.313, "b": 7.196, "c": 5.425}, "sites": [["Rb", "8g", 0.1621, 0.1481, 0.25], ["Mn", "4c", 0, 0.5642, 0.25], ["O", "4c", 0, 0.8085, 0.25], ["O", "8e", 0.3799, 0, 0]], "relaxed_in": "r²SCAN+U (U = 1.7 eV on Mn)", "starting_structure": "a calculated one from the Alexandria database"}, "values": {"refractive_index_at_long_wavelengths": 1.89, "electronic_permittivity": 3.56, "refractive_index_at_589_nm": 1.95, "refractive_index_at_589_nm_by_polarisation": {"along a": 1.88, "along b": 1.91, "along c": 2.04}, "birefringence_at_long_wavelengths": 0.125, "birefringence_at_589_nm": 0.159, "abbe_number": 19, "onset_of_direct_absorption_at_1_per_μm_eV": 3.18, "onset_above_band_gap_eV": 0.39, "onset_of_direct_absorption_at_10_per_μm_eV": 3.85, "direct_absorption_at_589_nm_per_μm": 0, "efficiency_of_an_ideal_solar_cell_0.5_μm_thick_by_direct_absorption_percent": 2.1}, "ground_state": {"method": "r²SCAN+U", "program": "dft", "energy_above_hull_meV_per_atom": 39, "magnetic_order": "antiferromagnetic"}, "notes_on_the_results": {"notes": ["Every transition is moved up by 1.24 eV, which makes the least direct gap 2.83 eV, as in HSE06. The band gap in HSE06 is 2.79 eV, and without phonons nothing is absorbed between the two.", "The transition across r²SCAN+U's least direct gap, at a point near k = (0.04, 0.53, 0), is weak: its Kane energy 2|p|²/m is 0.01 eV, as a mean over polarisations (0.00 along a, 0.00 along b and 0.03 along c). No transition at that point up to 3.0 eV higher has a mean Kane energy of 1 eV.", "Direct absorption that is under 1 per μm, but can still matter in a thick piece, begins at the least direct gap of 2.83 eV.", "Some polarisation reaches 1 per μm at 2.84 eV, but from 2.95 to 3.16 eV none does, and only at 3.21 eV do they all. By axis, it is first reached at 3.17 eV along a, 3.21 eV along b and 2.84 eV along c. In between, the strongest absorption falls back to 0.15 per μm, at 3.04 eV.", "Up to 10 eV, the mean ε₂, smoothed by 0.1 eV, has 6 peaks, of which the lowest in energy and the most prominent are 1.5 at 4.0 eV, 5.1 at 6.2 eV, 4.2 at 7.9 eV and 2.4 at 9.3 eV.", "Sunlight (AM1.5G) offers 3.2 mA/cm² above the band gap of 2.79 eV, of which a film 500 nm thick on a mirror, with no reflection at its front, absorbs 0.9. With only the radiative loss of a perfect absorber with that gap, a film's efficiency would be 2.1%.", "A weaker band lies below the main absorption, and the onset at 1 per μm may be either's."]}, "run_times": {"this_property": ["HSE06 single point with band energies (12 atoms, 36 k-points, bands at 7 k-points, spin-polarised): 29 s on 16 vCPUs (AMD EPYC).", "r²SCAN+U single point with independent-particle optics (12 atoms, 192 k-points, 96-point k-mesh for the optics, 103 bands, k·p interpolation between the k-points, spin-polarised): 2.5 min on 4 vCPUs (Intel Xeon).", "r²SCAN+U single point with independent-particle optics (12 atoms, 192 k-points, 1 k-point for the optics, 29 empty bands, spin-polarised): 1.9 min on 4 vCPUs (Intel Xeon).", "Together these used 26 vCPU-minutes."]}}